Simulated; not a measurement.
{"formula": "IrAs2", "space_group": "P2_1/c", "property": "relaxed structure and ground state", "method": {"name": "PBE+D3", "program": "dft", "in_general": "The crystal is relaxed with density functional theory in a plane-wave PAW code, using PBE+D3, with spin. That is PBE, a GGA functional, with the D3(BJ) correction for dispersion forces. DFT starts from a learned potential's guess (PET-MAD or PET-OMat) where that lies near the starting structure, and from the starting structure too where the guess goes far. A few collinear magnetic orders are tried wherever a moment survives, and the relaxation keeps the starting symmetry unless such an order lowers it. All this is at 0 K, for perfectly ordered crystals, without zero-point energy, spin–orbit coupling or a Hubbard U."}, "values": {"volume_Å3_per_atom": 17.49, "density_g_per_cm3": 10.83, "formation_energy_eV_per_atom": -0.485, "band_gap_eV": 0.86, "least_direct_gap_eV": 0.99, "magnetic_order": "none"}, "structure": {"cell": {"a": 6.066, "b": 6.09, "c": 6.179, "beta": 113.16}, "sites": [["Ir", "4e", 0.2276, -0.0002, 0.2069], ["As", "4e", 0.1623, 0.1294, 0.8138], ["As", "4e", 0.3454, 0.6273, 0.1244]], "relaxed_in": "PBE+D3", "starting_structure": "a measured one from the Crystallography Open Database", "before_relaxation": {"space_group": "P2_1/c", "cell": {"a": 6.055, "b": 6.072, "c": 6.159, "beta": 113.2}, "sites": [["Ir", "4e", 0.218, 0, 0.207], ["As", "4e", 0.162, 0.134, 0.818], ["As", "4e", 0.349, 0.625, 0.13]]}}, "measured": ["Measured at an unlisted temperature: a = 6.055 Å, b = 6.072 Å, c = 6.159 Å and β = 113.20° (Acta Chemica Scandinavica, 1971; COD 9009907). The relaxed volume is 0.8% larger. In the measured cell, the relaxed fractional coordinates put every atom within 0.06 Å of its measured place."], "notes_on_the_results": {"notes": ["Relaxed IrAs₂: space group P2_1/c, 12 atoms in the primitive cell, 17.49 Å³ per atom, 10.83 g/cm³", "Neighbours: Ir has 6 As at 2.43 to 2.51 Å and 1 Ir at 2.93 Å [IrAs₆ octahedron, angles 80 to 106°]. As1 has 3 Ir (2 at 2.43 and 1 at 2.45 Å) and 1 As at 2.46 Å. As2 has 1 As at 2.46 Å and 3 Ir (1 at 2.49, 1 at 2.50 and 1 at 2.51 Å).", "Formation energy: −0.485 eV per atom, from fcc Ir (space group Fm-3m) and grey As (space group R-3m).", "Magnetism: no moments survive from a start with parallel spins.", "Band gap (PBE+D3): 0.86 eV, indirect, from the zone-boundary point k = (0.5, 0, 0) to Γ. The least direct gap is 0.99 eV, at a point near k = (0.42, 0.48, −0.55). Here k is in the reciprocal axes of the conventional cell."]}, "run_times": {"this_calculation": ["PBE+D3 single point, 3 runs (12 atoms): from 23 s (180 k-points) to 38 s (48 k-points, spin-polarised) on 4 vCPUs (Intel Xeon), summing to 91 s.", "PBE+D3 relaxation (12 atoms, 96 k-points, 8 steps): 8 s on 16 vCPUs (AMD EPYC).", "PBE+D3 single point with band energies (12 atoms, 5×5×5 k-mesh, bands at 192 k-points): 12 s on 16 vCPUs (AMD EPYC).", "PBE+D3 single point with band energies, 3 runs (12 atoms, 5×5×5 k-mesh): from 24 s (bands at 17 k-points) to 32 s (bands at 61 k-points) on 4 vCPUs (Intel Xeon), summing to 86 s.", "s-dftd3, D3 dispersion energies at several volumes (12 atoms): 1 s on 4 vCPUs (AMD EPYC).", "Together these used 17 vCPU-minutes."]}}